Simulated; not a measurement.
{"formula": "Ta4CoP", "space_group": "I422", "property": "relaxed structure and formation energy", "method": {"name": "r²SCAN", "program": "dft", "known_error": "On alloys and other crystals with few anions or none in our tests, it missed measured formation enthalpies by 0.05 eV per atom and volumes by 1.5% on average. Its competing phases and elements may have used any of our builds. Put on one zero, their energies agreed within 0.13 meV per atom in nine of ten, but about one magnetic run in fifty ended in another state."}, "notes": ["A learned potential took the relaxation's first steps, and DFT finished it. No distortion of lower symmetry was looked for, except any that an order of spins or orbitals brings, so the crystal may be unstable against one.", "The values with spin–orbit coupling rest on a further run, with no atom moved. All the others leave it out.", "The hull is built from a list of measured and predicted phases of these elements, in the same method. Most of those were relaxed by a learned potential and then loosely by DFT, which in a few left the potential's cell as it was.", "In our tests the cohesive energies of 22 transition metals missed by 0.4 eV per atom on average, and a compound carries its elements' errors in proportion.", "The states at the Fermi level are averaged over about 0.1 eV.", "The formation energy is relative to bcc Ta, ferromagnetic fcc Co (lower in r²SCAN than its usual form) and black P (measured enthalpies usually start from red P or else from white P, which lies higher).", "r²SCAN puts the magnetic metals Cr, Fe and Co too low in energy beside many of their compounds, so one that has been made can seem unstable, most of all where that element is among its competing phases. In our tests, the formation energies of CoSb, Co₂P, Zr₂Co, HfCo₂, FeGe, FeSi and Cr₃Si lay about 0.1 to 0.2 eV per atom above measured ones, but those of Pt's alloys with Cr or Fe (CrPt₃, FePt, FePt₃ and Fe₃Pt) lay about as far below."], "values": {"formation_energy_eV_per_atom": -0.586, "energy_above_hull_meV_per_atom": 0, "cohesive_energy_eV_per_atom": 7.24, "band_gap_eV": 0.0, "states_at_fermi_level_per_eV_per_atom": 0.32, "unenhanced_sommerfeld_coefficient_mJ_per_K2_per_mol_of_atoms": 0.75, "density_g_per_cm3": 14.67, "volume_Å3_per_atom": 15.35, "magnetic_order": "none", "formation_energy_with_spin_orbit_eV_per_atom": -0.595, "band_gap_with_spin_orbit_eV": 0.0, "states_at_fermi_level_with_spin_orbit_per_eV_per_atom": 0.34, "dimensions_of_bonding": 3, "is_polar": false, "nearest_neighbours_Å": {"Co–P": 2.47, "Ta–Co": 2.6}, "neighbours": {"Ta": "2 Co at 2.60 Å, 2 P at 2.60 Å and 11 Ta at 2.78 to 3.24 Å", "Co": "2 P at 2.47 Å and 8 Ta at 2.60 Å", "P": "2 Co at 2.47 Å and 8 Ta at 2.60 Å"}, "lowest_mixture_of_other_formulas": [{"formula": "Ta3P", "space_group": "P4_2/nbc", "share_of_atoms": 0.667, "formation_energy_eV_per_atom": -0.669, "structure_is_from": "the Materials Project"}, {"formula": "TaCo", "space_group": "Pm-3m", "share_of_atoms": 0.333, "formation_energy_eV_per_atom": -0.207, "structure_is_from": "the Materials Project"}], "energy_above_that_mixture_meV_per_atom": -71}, "structure": {"cell": {"a": 6.112, "c": 4.93}, "sites": [["Ta", "8j", 0.161, 0.661, 0.25], ["Co", "2a", 0, 0, 0], ["P", "2b", 0, 0, 0.5]], "relaxed_in": "r²SCAN", "before_relaxation": {"source": "a guess, made by putting other elements into another crystal's structure, and relaxing or resizing it with learned potentials", "space_group": "I422", "cell": {"a": 6.15, "c": 4.869}, "sites": [["Ta", "8j", 0.1606, 0.6606, 0.25], ["Co", "2a", 0, 0, 0], ["P", "2b", 0, 0, 0.5]]}}, "notes_on_the_results": {"notes": ["Learned potentials relaxed some other structures of this formula and put them higher, and DFT didn't calculate them. The nearest is in space group P4/mcc, and is estimated to lie about 110 meV per atom higher.", "The relaxed crystal is itself among the listed phases, one built by analogy with a form of Ta₄CoNi.", "No lower state came from starting with parallel or opposed spins."]}, "run_times": {"relaxation_and_ground_state": ["The learned potential PET-OMat, first guess at the structure, which DFT may not use (6 atoms): 10 s on 4 vCPUs (AMD EPYC).", "r²SCAN single point, 10 runs: from 6 s (6 atoms, 7×7×7 k-mesh, light settings) to 31 s (12 atoms, 160 k-points, spin-polarised, light settings) on 4 vCPUs (AMD EPYC), summing to 2.2 min.", "r²SCAN single point (12 atoms, 180 k-points, spin-polarised, light settings): 17 s on 16 vCPUs (AMD EPYC).", "r²SCAN relaxation (6 atoms, 8×8×8 k-mesh, 5 steps): 15 s on 4 vCPUs (AMD EPYC).", "r²SCAN single point with band energies (6 atoms, 8×8×8 k-mesh, bands at 216 k-points): 21 s on 4 vCPUs (AMD EPYC).", "r²SCAN single point with density of states (6 atoms, 6×6×6 k-mesh, 12×12×12 k-mesh for the density of states): 14 s on 4 vCPUs (AMD EPYC).", "r²SCAN+SOC single point with density of states (6 atoms, 6×6×6 k-mesh, 12×12×12 k-mesh for the density of states): 16 s on 16 vCPUs (AMD EPYC).", "Together these used 22 vCPU-minutes."]}}